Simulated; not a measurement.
{"material": "Zr2Au", "space_group": "I4/mmm (139)", "method": "Plane-wave PAW DFT in our DFT code, on a perfect, fully ordered crystal, which may really be disordered, or stable only at another pressure or temperature. The main method, r²SCAN, relaxed it at 0 K within its space group, and searched its primitive cell for a lower electronic or magnetic state. Its Fermi surface is in r²SCAN, PBEsol, LAK (the meta-GGA of Lebeda, Aschebrock and Kümmel), HSE06 and r²SCAN with spin–orbit coupling, all from that structure and any moments, with no further search. Spin–orbit coupling is left out unless it's named. The interpolated bands were cut into sheets at a row of energies, for a thermal mean at 295 K, and Chambers's formula was summed over the electrons' semiclassical orbits on them, without magnetic breakdown. Except in any section on phonons, the scattering isn't calculated. Every state is assumed to have either the same mean free path λ or the same relaxation time, whose size then cancels from the weak-field Hall coefficient.", "definitions": "The Hall tensor R is that of E = (R B) × J, and is negative for electrons. Its mean is a third of its trace. The Hall density is 1/|eR|, from that mean, and counts the carriers only for a single round pocket. ρλ is the resistivity times an equal path, and its mean is that of the mean conductivity. The Hall mobility is the size of the mean R over the mean resistivity, so in an anisotropic metal it mixes directions. It's left out where the anisotropy is extreme, or puts it above the mobility for every choice of axes. The ballistic conductance is per area of the named plane. x lies along a, y in the plane of a and b, and z at right angles to both.", "tests": "Our tests, as shares of a Hall tensor's largest component (or of 0.5e-10 m³/C, if that is more), for assumed scattering: in the main method, finer meshes and sheets moved about 4,000 metals' tensors at 0 K by a median 0.3%, about one in 100 by over 10%, and the worst by 56%. Our own sum over the triangles stands in for the orbits where the usual sheets failed, where ρλ differs over tenfold between directions, or where the tensors at 0 and 295 K lie very far apart. In PBEsol, VASP with BoltzTraP2 repeated 131 cells of up to 8 atoms within a median 2.5% for equal paths and 5% for equal times, though a tenth were over about 20% off, and the worst 73%. The finer settings moved the mean transverse magnetoresistance at 100 T nm by a median 0.3% of itself and up to 20%, where it's over 0.001%. HSE06's k-mesh is twice as coarse as the others', and neither it nor the phonons' meshes were tested.", "lab_check": "Our Hall coefficients missed their lab check, which was fixed beforehand for equal paths. In 15 nonmagnetic compounds at room temperature, two of them silicides and none an aluminide, the main method's differed from the measured ones by a median 59%, with one sign wrong, and 5 of 14 elements' signs were wrong too. For equal times the compounds' differed by 57%, with no sign wrong. With the phonons' own scattering they differed by 39%, with no sign wrong, in the 14 that gave a value. Most of the measurements are of films or were read off figures, and three doubtful ones were left out. Other studies of three of our worst misses, which we looked for only afterwards, differ from those used by up to tenfold and lie nearer to ours, so these figures may overstate our errors up to twofold.", "series": ["The Au–Zr system: Hall coefficients", "Crystals in I4/mmm with 2 Zr and 1 X in the primitive cell: Hall coefficients"], "doubts": ["Some of these results are doubtful; see the notes after them."], "with_the_phonons'_scattering": {"method": "The linearised Boltzmann equation was solved at 295 K, at each functional's own 0 K lattice and without spin–orbit coupling, with harmonic phonons and their couplings from density-functional perturbation theory. It leaves out thermal expansion, anharmonicity, defects and all other scattering. The mean free path is ρλ over the resistivity, averaged over three axes.", "no_result": {"r²SCAN": "Its harmonic phonons have imaginary modes, of up to 2.5i meV, beside which the scattering has no converged value.", "PBEsol": "Its harmonic phonons have imaginary modes, of up to 3.8i meV, beside which the scattering has no converged value.", "RPBE": "Its harmonic phonons have imaginary modes, of up to 1.5i meV, beside which the scattering has no converged value."}}, "Hall_coefficient_at_295_K_for_assumed_scattering_1e-10_m3_C": {"r²SCAN": {"equal_mean_free_paths": {"field along a": 4.98, "field along c": 0.807, "mean": 3.59}, "equal_relaxation_times": {"field along a": 7.39, "field along c": 1.37, "mean": 5.38}}, "PBEsol": {"equal_mean_free_paths": {"field along a": 1.6, "field along c": -1.06, "mean": 0.713}, "equal_relaxation_times": {"field along a": 6.17, "field along c": 1.29, "mean": 4.54}}, "LAK": {"equal_mean_free_paths": {"field along a": 6.46, "field along c": 1.48, "mean": 4.8}, "equal_relaxation_times": {"field along a": 7.71, "field along c": 1.31, "mean": 5.58}}, "HSE06": {"equal_mean_free_paths": {"field along a": 7.41, "field along c": 1.61, "mean": 5.48}, "equal_relaxation_times": {"field along a": 8.67, "field along c": 1.02, "mean": 6.12}}, "r²SCAN with spin–orbit coupling": {"equal_mean_free_paths": {"field along a": 5.2, "field along c": 1.42, "mean": 3.94}, "equal_relaxation_times": {"field along a": 6.11, "field along c": 1.08, "mean": 4.43}}}, "its_mean_for_equal_paths": {"sign": "All 5 methods with a value have it positive, though they share that assumption.", "range_across_methods_1e-10_m3_C": 4.77, "as_percent_of_their_mean_size": 130.0}, "from_that_mean": {"r²SCAN": {"sign": "as of holes", "Hall_density_1e22_per_cm3": 1.74, "Hall_density_per_atom": 0.368, "Hall_mobility_for_each_nm_of_path_cm2_V_s": 1.79}, "PBEsol": {"sign": "as of holes", "Hall_density_1e22_per_cm3": 8.76, "Hall_density_per_atom": 1.85, "Hall_mobility_for_each_nm_of_path_cm2_V_s": 0.395}, "LAK": {"sign": "as of holes", "Hall_density_1e22_per_cm3": 1.3, "Hall_density_per_atom": 0.275, "Hall_mobility_for_each_nm_of_path_cm2_V_s": 2.34}, "HSE06": {"sign": "as of holes", "Hall_density_1e22_per_cm3": 1.14, "Hall_density_per_atom": 0.241, "Hall_mobility_for_each_nm_of_path_cm2_V_s": 2.63}, "r²SCAN with spin–orbit coupling": {"sign": "as of holes", "Hall_density_1e22_per_cm3": 1.58, "Hall_density_per_atom": 0.335, "Hall_mobility_for_each_nm_of_path_cm2_V_s": 1.94}}, "by_band_in_r²SCAN_for_equal_paths": {"about": "The bands near the Fermi level, upwards in energy, but for those with next to no part. Two that a screw axis sticks together on a face of the zone count as one.", "bands": [{"percent_of_the_conductivity": 98.7, "part_of_the_mean_Hall_coefficient_1e-10_m3_C": 4.19}, {"percent_of_the_conductivity": 1.3, "part_of_the_mean_Hall_coefficient_1e-10_m3_C": -0.599}]}, "magnetoresistance": {"about": "The rise of the resistivity in a field, in % and to no finer than 0.001, for equal paths. It depends only on the field times the path. A mean is over fields and currents along x, y and z. These values have no lab check.", "transverse_mean": {"r²SCAN": {"100 T nm": 1.1, "1000 T nm": 33.0}, "PBEsol": {"100 T nm": 1.1, "1000 T nm": 37.0}, "LAK": {"100 T nm": 0.98, "1000 T nm": 32.0}, "HSE06": {"100 T nm": 1.0, "1000 T nm": 34.0}, "r²SCAN with spin–orbit coupling": {"100 T nm": 0.93, "1000 T nm": 30.0}}, "longitudinal_mean": {"r²SCAN": {"100 T nm": 0.72, "1000 T nm": 16.0}, "PBEsol": {"100 T nm": 0.7, "1000 T nm": 16.0}, "LAK": {"100 T nm": 0.67, "1000 T nm": 16.0}, "HSE06": {"100 T nm": 0.7, "1000 T nm": 17.0}, "r²SCAN with spin–orbit coupling": {"100 T nm": 0.61, "1000 T nm": 15.0}}, "in_r²SCAN_at_100_T_nm": {"field along x": {"current along x": 0.74, "current along y": 0.93, "current along z": 1.8}, "field along y": {"current along x": 0.93, "current along y": 0.74, "current along z": 1.8}, "field along z": {"current along x": 0.51, "current along y": 0.51, "current along z": 0.7}}}, "Fermi_surface": {"r²SCAN": {"rho_lambda_1e-16_ohm_m2": {"along a": 19.5, "along c": 21.0, "mean": 20.0}, "mean_speed_1e5_m_s": 5.57, "ballistic_conductance_1e15_S_m2": {"(001)": 0.357, "(100)": 0.388, "(110)": 0.374, "(101)": 0.384, "(111)": 0.375}}, "PBEsol": {"rho_lambda_1e-16_ohm_m2": {"along a": 18.7, "along c": 16.8, "mean": 18.0}, "mean_speed_1e5_m_s": 5.15, "ballistic_conductance_1e15_S_m2": {"(001)": 0.425, "(100)": 0.416, "(110)": 0.395, "(101)": 0.414, "(111)": 0.401}}, "LAK": {"rho_lambda_1e-16_ohm_m2": {"along a": 19.3, "along c": 23.5, "mean": 20.5}, "mean_speed_1e5_m_s": 5.67, "ballistic_conductance_1e15_S_m2": {"(001)": 0.329, "(100)": 0.383, "(110)": 0.377, "(101)": 0.378, "(111)": 0.376}}, "HSE06": {"rho_lambda_1e-16_ohm_m2": {"along a": 19.0, "along c": 25.8, "mean": 20.8}, "mean_speed_1e5_m_s": 6.18, "ballistic_conductance_1e15_S_m2": {"(001)": 0.312, "(100)": 0.384, "(110)": 0.383, "(101)": 0.379, "(111)": 0.38}}, "r²SCAN with spin–orbit coupling": {"rho_lambda_1e-16_ohm_m2": {"along a": 19.8, "along c": 21.4, "mean": 20.3}, "mean_speed_1e5_m_s": 5.2, "ballistic_conductance_1e15_S_m2": {"(001)": 0.351, "(100)": 0.382, "(110)": 0.37, "(101)": 0.377, "(111)": 0.37}}}, "at_0_K": {"Hall_coefficient_1e-10_m3_C": {"r²SCAN": {"equal_mean_free_paths": {"field along a": 5.84, "field along c": 1.52, "mean": 4.4}, "equal_relaxation_times": {"field along a": 7.71, "field along c": 1.53, "mean": 5.65}}}, "largest_change_of_a_component_with_finer_meshes_and_sheets_in_r²SCAN": {"equal_mean_free_paths": {"1e-10_m3_C": 0.009, "percent_of_the_largest_component": 0.2}, "equal_relaxation_times": {"1e-10_m3_C": 0.012, "percent_of_the_largest_component": 0.2}}}, "copper_calculated_likewise": {"Hall_coefficient_at_295_K_1e-10_m3_C": {"with_the_phonons'_scattering": {"r²SCAN": -0.399, "PBEsol": -0.389, "RPBE": -0.477}, "equal_mean_free_paths": {"r²SCAN": -0.357, "PBEsol": -0.358, "LAK": -0.35, "HSE06": -0.375}, "equal_relaxation_times": {"r²SCAN": -0.452, "PBEsol": -0.453, "LAK": -0.444, "HSE06": -0.472}}, "transverse_magnetoresistance_at_100_T_nm_percent": {"r²SCAN": 0.027, "PBEsol": 0.027, "LAK": 0.027, "HSE06": 0.028}}, "structure_in_r²SCAN": {"conventional_cell": {"lengths_A": [3.2957, 3.2957, 11.6763], "angles_deg": [90.0, 90.0, 90.0]}, "primitive_vectors_A": [[-1.6478, 1.6478, 5.8382], [1.6478, -1.6478, 5.8382], [1.6478, 1.6478, -5.8382]], "fractional_sites": [["Zr", 0.3402, 0.3402, 0.0], ["Zr", 0.6598, 0.6598, 0.0], ["Au", 0.0, 0.0, 0.0]]}, "notes_on_the_results": {"doubts": ["Its lattice has imaginary harmonic phonons at 295 K in r²SCAN, PBEsol and RPBE, of up to 3.8i meV. Whether the real crystal keeps this structure wasn't calculated."]}, "run_times": ["r²SCAN relaxation of the crystal, with a search for lower electronic states, in our DFT code (3 atoms): 420 s on 32 vCPUs (AMD EPYC).", "r²SCAN Fermi sheets at 295 K, with their orbits in a magnetic field, in our DFT code (3 atoms): 113 s on 16 vCPUs (AMD EPYC).", "r²SCAN Fermi sheets at 0 K, with their orbits in a magnetic field, in our DFT code, 2 runs (3 atoms): 17 to 53 s each on 16 vCPUs (AMD EPYC, Intel Xeon).", "PBEsol Fermi sheets at 295 K, with their orbits in a magnetic field, in our DFT code (3 atoms): 109 s on 16 vCPUs (AMD EPYC).", "LAK Fermi sheets at 295 K, with their orbits in a magnetic field, in our DFT code (3 atoms): 48 s on 16 vCPUs (AMD EPYC).", "HSE06 Fermi sheets at 295 K, with their orbits in a magnetic field, in our DFT code (3 atoms): 79 s on 16 vCPUs (AMD EPYC).", "r²SCAN with spin–orbit coupling Fermi sheets at 295 K, with their orbits in a magnetic field, in our DFT code (3 atoms): 251 s on 16 vCPUs (Intel Xeon).", "r²SCAN phonons and their Hall coefficient, in our DFT code (3 atoms): 713 s on 32 vCPUs (AMD EPYC).", "PBEsol relaxation of the crystal, with a search for lower electronic states, in our DFT code (3 atoms): 267 s on 32 vCPUs (AMD EPYC).", "PBEsol phonons and their Hall coefficient, in our DFT code (3 atoms): 818 s on 32 vCPUs (Intel Xeon).", "RPBE relaxation of the crystal, with a search for lower electronic states, in our DFT code (3 atoms): 318 s on 32 vCPUs (Intel Xeon).", "RPBE phonons and their Hall coefficient, in our DFT code (3 atoms): 398 s on 32 vCPUs (AMD EPYC)."]}